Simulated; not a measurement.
{"formula": "YNiIrGe2", "space_group": "P4/nmm", "property": "relaxed structure and formation energy", "method": {"name": "r²SCAN", "program": "dft", "known_error": "On alloys and other crystals with few anions or none in our tests, it missed measured formation enthalpies by 0.05 eV per atom and volumes by 1.5% on average. Its competing phases and elements may have used any of our builds. Put on one zero, their energies agreed within 0.13 meV per atom in nine of ten, but about one magnetic run in fifty ended in another state."}, "notes": ["A learned potential took the relaxation's first steps, and DFT finished it. No distortion of lower symmetry was looked for, except any that an order of spins or orbitals brings, so the crystal may be unstable against one.", "The values with spin–orbit coupling rest on a further run, with no atom moved. All the others leave it out.", "The hull is built from a list of measured and predicted phases of these elements, in the same method. Most of those were relaxed by a learned potential and then loosely by DFT, which in a few left the potential's cell as it was.", "In our tests the cohesive energies of 22 transition metals missed by 0.4 eV per atom on average, and a compound carries its elements' errors in proportion.", "The states at the Fermi level are averaged over about 0.1 eV.", "A label such as Ge1 counts that element's sites, in the structure's order.", "The formation energy is relative to hcp Y (ferromagnetic in r²SCAN, unlike the real metal; the moments lower that metal by about 40 meV per Y atom), ferromagnetic fcc Ni, fcc Ir and diamond Ge.", "Our list of phases has no other structure of this formula, so none was compared."], "values": {"formation_energy_eV_per_atom": -0.812, "energy_above_hull_meV_per_atom": 0, "cohesive_energy_eV_per_atom": 5.54, "band_gap_eV": 0.0, "states_at_fermi_level_per_eV_per_atom": 0.34, "unenhanced_sommerfeld_coefficient_mJ_per_K2_per_mol_of_atoms": 0.8, "density_g_per_cm3": 9.76, "volume_Å3_per_atom": 16.51, "magnetic_order": "none", "formation_energy_with_spin_orbit_eV_per_atom": -0.803, "band_gap_with_spin_orbit_eV": 0.0, "states_at_fermi_level_with_spin_orbit_per_eV_per_atom": 0.34, "dimensions_of_bonding": 3, "is_polar": false, "nearest_neighbours_Å": {"Ni–Ge": 2.31, "Ir–Ge": 2.48, "Y–Ge": 3.12}, "neighbours": {"Y": "8 Ge (4 at 3.12 and 4 at 3.13 Å), 4 Ni at 3.14 Å and 4 Ir at 3.25 Å", "Ni": "5 Ge (1 at 2.31 and 4 at 2.37 Å) and 4 Y at 3.14 Å", "Ir": "4 Ge at 2.48 Å, 4 Ir at 2.91 Å and 4 Y at 3.25 Å", "Ge1": "4 Ni at 2.37 Å, 4 Ge at 2.91 Å and 4 Y at 3.13 Å", "Ge2": "1 Ni at 2.31 Å, 4 Ir at 2.48 Å and 4 Y at 3.12 Å"}, "shortest_distances_of_other_pairs_Å": {"Ni–Ni": 3.74}, "lowest_mixture_of_other_formulas": [{"formula": "Y4Ir7Ge6", "space_group": "Im-3m", "share_of_atoms": 0.425, "formation_energy_eV_per_atom": -0.942, "structure_is_by_analogy": true}, {"formula": "YNi2Ge2", "space_group": "I4/mmm", "share_of_atoms": 0.375, "formation_energy_eV_per_atom": -0.717, "structure_is_from": "the Materials Project"}, {"formula": "NiGe", "space_group": "Pnma", "share_of_atoms": 0.1, "formation_energy_eV_per_atom": -0.263, "structure_is_from": "the Materials Project"}, {"formula": "YIrGe2", "space_group": "Immm", "share_of_atoms": 0.1, "formation_energy_eV_per_atom": -0.875, "structure_is_from": "the Materials Project"}], "energy_above_that_mixture_meV_per_atom": -29}, "structure": {"origin_choice": 2, "cell": {"a": 4.119, "c": 9.731}, "sites": [["Y", "2c", 0.25, 0.25, 0.2578], ["Ni", "2c", 0.25, 0.25, 0.6207], ["Ir", "2a", 0.75, 0.25, 0], ["Ge", "2b", 0.75, 0.25, 0.5], ["Ge", "2c", 0.25, 0.25, 0.8583]], "relaxed_in": "r²SCAN", "before_relaxation": {"source": "a guess, made by putting other elements into another crystal's structure, and relaxing or resizing it with learned potentials", "space_group": "P4/nmm", "origin_choice": 2, "cell": {"a": 4.122, "c": 9.726}, "sites": [["Y", "2c", 0.25, 0.25, 0.2565], ["Ni", "2c", 0.25, 0.25, 0.6205], ["Ir", "2a", 0.75, 0.25, 0], ["Ge", "2b", 0.75, 0.25, 0.5], ["Ge", "2c", 0.25, 0.25, 0.8577]]}}, "notes_on_the_results": {"notes": ["The relaxed crystal is itself among the listed phases, one built by analogy with a form of CeNiIrGe₂.", "No lower state came from starting with parallel or opposed spins."]}, "run_times": {"relaxation_and_ground_state": ["The learned potential PET-OMat, first guess at the structure, which DFT may not use (10 atoms): 13 s on 4 vCPUs (AMD EPYC).", "r²SCAN single point, 10 runs: from 8 s (10 atoms, 196 k-points, light settings) to 32 s (20 atoms, 98 k-points, spin-polarised, light settings) on 4 vCPUs (AMD EPYC), summing to 3.2 min.", "r²SCAN single point, 2 runs (20 atoms, 108 k-points, spin-polarised, light settings): 17 to 18 s each on 16 vCPUs (AMD EPYC).", "r²SCAN relaxation (10 atoms, 256 k-points, 6 steps): 12 s on 16 vCPUs (AMD EPYC).", "r²SCAN single point with band energies (10 atoms, 256 k-points, bands at 144 k-points): 9 s on 16 vCPUs (AMD EPYC).", "r²SCAN single point with density of states (10 atoms, 147 k-points, 1,176-point k-mesh for the density of states): 20 s on 4 vCPUs (AMD EPYC).", "r²SCAN+SOC single point with density of states (10 atoms, 147 k-points, 1,176-point k-mesh for the density of states): 28 s on 16 vCPUs (AMD EPYC).", "Together these used 37 vCPU-minutes."]}}